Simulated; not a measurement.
{"formula": "BaSr2F6", "space_group": "I4/mmm", "property": "large polarons", "method": {"name": "r²SCAN, by Fröhlich's model and Feynman's solution of it, from the band masses, the Born charges and the vibrations at Γ", "program": "dft", "known_error": "In our tests on six simple semiconductors and halides, the electrons' coupling lay within 20% of the value that follows from measurements in five (listed by Devreese, arXiv:cond-mat/0004497) and was half of it in CuCl (whose measured phonon we took from memory), and holes, edges of d or f bands and compounds of Pb, Bi or Po weren't tested."}, "notes": ["Masses are in electron masses, at the polar phonons' energy from each band edge, and α is the Fröhlich coupling. The model leaves out short-range forces, which can trap a carrier whatever its α.", "Here k is in the reciprocal vectors of the cell that is given.", "The remaining notes are on the crystal's structure and ground state.", "The gap of a halide in r²SCAN is typically 25 to 35% too narrow, by our tests."], "values": {"electron_frohlich_coupling": 4.17, "electron_polaron_binding_meV": 203, "electron_polaron_mass_m_e": 1.6, "hole_frohlich_coupling": null, "hole_polaron_binding_meV": null, "hole_polaron_mass_m_e": null, "mean_longitudinal_polar_phonon_meV": 46}, "structure": {"cell": {"a": 4.177, "c": 17.895}, "sites": [["Ba", "2a", 0, 0, 0], ["Sr", "4e", 0, 0, 0.3295], ["F", "4d", 0, 0.5, 0.25], ["F", "8g", 0, 0.5, 0.0904]], "relaxed_in": "r²SCAN", "starting_structure": "a calculated one from the Alexandria database"}, "ground_state": {"method": "r²SCAN", "program": "dft", "energy_above_hull_meV_per_atom": 14, "magnetic_order": "none"}, "notes_on_the_results": {"notes": ["ε∞ is 2.21 and ε₀ is 7.11, and 1/ε∞ − 1/ε₀, as a mean over directions, is 0.313. The longitudinal polar modes that screen most lie at about 46 meV.", "Electrons, at Γ: the conductivity mass is 0.60, and α uses ⟨√m⟩² = 0.60. Summed over the polar modes, α is 4.17, and with a mean phonon of 46 meV the length √(ħ/2mω) is 11.8 Å. The polaron is bound by 203 meV, and its mass is 1.6.", "Holes, at a point near k = (0.28, 0.28, 0): the conductivity mass is 3.8, and α uses ⟨√m⟩² = 4.0. Summed over the polar modes, α is 10.82, and with a mean phonon of 46 meV the length √(ħ/2mω) is 4.5 Å. The polaron is bound by 700 meV, and its mass is 840. The polaron's binding and mass are unsure, since so strongly coupled a carrier may well trap itself and hop, which a large polaron's model doesn't describe. None of these numbers for the holes counts as a value, since in r²SCAN another valley at the zone-boundary point k = (0.5, 0, 0.5), or a flat stretch of the band, lies within 0.05 eV of their edge, and the model leaves that out."]}, "run_times": {"this_property": ["r²SCAN DFPT Γ-point phonons, permittivity and Born charges with their ground state (9 atoms, 64 k-points, further k-points of its own for the field's response): 15 s on 16 vCPUs (AMD EPYC).", "r²SCAN single point with band energies, 5 runs (9 atoms, 64 k-points): from 6 s (bands at 5 k-points) to 11 s (bands at 91 k-points) on 4 vCPUs (AMD EPYC), summing to 41 s.", "Together these used 6.7 vCPU-minutes."]}}